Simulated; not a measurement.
{"formula": "ZnInGaO4", "space_group": "R3m", "property": "a dopant's or impurity's charge states, levels and formation energy", "of": {"defect": "W on Zn's site"}, "series": ["Guests on Zn's site in ZnInGaO4 (R3m)", "W on Zn's site in different crystals"], "results": {"r²SCAN": {"method": {"name": "r²SCAN supercell at one k-point, searched from several starting structures in PBEsol, corrected for its size, and set against HSE06's band edges, with the energies of the states that are stable or nearly so from a larger supercell of 175 atoms", "program": "VASP 6.6.1 for the supercells and the alignment of the band edges, and our DFT code for the host's permittivities, gap in HSE06 and competing phases, with our own scripts for the search, the relaxations and the size correction", "known_error": "As it's run here, against 33 measured levels of 4d and 5d metals on a site (21 in Si or Ge), this method was 0.18 eV off on average, or 14% of the gap (35% at worst), and mostly too high, where guessing mid-gap is 26% off. Any that it didn't find in the gap (5) count as at its edge. That passed our mark. The tests of the method as it's run here weren't blind: the calculation, and our rules for which values count, were refined after results on those cases had been seen, though nothing was fitted to them. Formation energies were checked only for 8 interstitial 3d metals in Si, and were 0.43 eV (16%) from measured ones on average, and mostly too low.", "formation_energies": "They are VASP's, all lowered by 0.60 eV, which is our DFT code's difference from it on single points at a charge of +4, each with its own elements. That is because VASP's PAW files here are lighter. At a charge of +3 the shifted energy still lies about 0.18 eV below our DFT code's. The codes' difference can change with the guest's valence and bonds, so at another charge most of that shift may not apply."}, "values": {"host_band_gap_in_HSE06_eV": 3.03, "stable_charges": [4, 3, 2], "further_charges_may_be_stable": true, "transition_levels": [{"charges": "+4/+3", "above_valence_band_eV": 2.1, "below_conduction_band_eV": 0.93}, {"charges": "+3/+2", "above_valence_band_eV": null, "below_conduction_band_eV": null}], "formation_energy_with_fermi_level_at_valence_band_top_eV": {"+4": -8.86, "+3": -6.76, "+2": null}, "formation_energy_with_fermi_level_in_mid_gap_eV": -2.8, "growth_for_these_energies": {"favours_the_defect": "most", "chemical_potentials_from_elements_at_0_K_eV": {"W": -0.36, "Zn": -0.21}, "in_equilibrium_with": ["the phases into which the crystal would decompose, in its place", "solid InO from Alexandria", "solid ZnO from the Materials Project", "solid In₂O₃ from the Materials Project", "solid ZnWO₄ from the Materials Project"]}, "unpaired_electrons": {"+4": 0, "+3": 1}, "capture_of_a_carrier": {"charge_before": 3, "captures": "hole", "zero_phonon_line_eV": 2.09, "relaxation_energy_eV": 1.19, "mean_phonon_energy_meV": 73, "huang_rhys_factor": 16.3, "classical_barrier_to_nonradiative_capture_eV": 0.17, "emission_peak_if_radiative_eV": 0.9, "emission_width_at_300_K_eV": 0.74}}, "bader_charges": {"method": "Bader's partition of r²SCAN's density in our DFT code, on VASP's structures and spins, in units of e. They are usually much smaller than formal charges.", "by_the_cell's_charge": {"+4": {"guest": 3.02, "atom_that_it_replaces": 1.32, "nearest_neighbours": [{"element": "O", "count": 4, "mean_charge": -1.13, "in_the_perfect_crystal": -1.31}]}, "+3": {"guest": 2.7, "atom_that_it_replaces": 1.32, "nearest_neighbours": [{"element": "O", "count": 5, "mean_charge": -1.22, "in_the_perfect_crystal": -1.31}]}}}, "second_code": {"method": "Our DFT code repeated the stable states in r²SCAN as single points on VASP's structures and spins, with its own PAW files and its own energies of the elements. It then searched each for a lower electronic state, with the spin free and the atoms held. The structures, the band edges, any change in a larger supercell and any hydrogen-like estimate are taken from the first calculation, so those aren't checked.", "levels_above_valence_band": {"(+4/+3)": {"VASP_eV": 2.1, "dft_eV": 2.27, "difference_as_percent_of_the_gap": 5.8}}, "formation_energy_from_the_elements_in_mid_gap": {"dft_eV": -2.95, "difference_as_percent": -25.4}, "search_by_charge": {"+4": "It found no state more than 0.05 eV lower.", "+3": "It found no state more than 0.05 eV lower."}}, "g0w0": {"method": "Our DFT code ran G₀W₀ from r²SCAN, without spin–orbit coupling, on the host's own cell, with a k-mesh of 9×9×3, and on the defect's closed shells, with the supercell's 63 sites and one k-point. A closed shell's quasiparticle gives the level with the atoms held, and our own code corrects that for the cell's size, taking its charge as a point. VASP's energy of the relaxation that follows is added where an electron leaves, and subtracted where one arrives. A level that takes several electrons at once is the mean of its steps. These levels weren't converged in the cell's size or checked against measurements, and a d or f level can depend strongly on the functional from which G₀W₀ starts.", "host's_gap_eV": 3.63, "levels": {"(+4/+3)": {"r²SCAN's_level_as_percent_of_HSE06's_gap": 69, "no_value_in_G₀W₀": "Some of the charge went to a band."}}}}, "HSE06": {"method": {"name": "HSE06 supercell at one k-point, with the atoms relaxed from where r²SCAN left them after a search in PBEsol, and also from where the other hybrid did, and corrected for its size, with r²SCAN's changes of energy in a larger supercell of 175 atoms", "program": "Our DFT code, after the semilocal runs in VASP 6.6.1, with our own scripts for the search, the relaxations and the size correction", "known_error": "As it's run here, against 33 measured levels of 4d and 5d metals on a site (21 in Si or Ge), this method was 0.12 eV off on average, or 10% of the gap (32% at worst), and mostly too high, where guessing mid-gap is 26% off. Any that it didn't find in the gap (6) count as at its edge. That passed our mark. The tests of the method as it's run here weren't blind: the calculation, and our rules for which values count, were refined after results on those cases had been seen, though nothing was fitted to them."}, "values": {"host_band_gap_eV": 3.06, "stable_charges": null, "transition_levels": [{"charges": "+4/+3", "above_valence_band_eV": 2.22, "below_conduction_band_eV": 0.84}, {"charges": "+3/+2", "above_valence_band_eV": 2.59, "below_conduction_band_eV": 0.46}, {"charges": "+2/+1", "above_valence_band_eV": null, "below_conduction_band_eV": null}, {"charges": "+1/0", "above_valence_band_eV": null, "below_conduction_band_eV": null}], "capture_of_a_carrier": {"charge_before": 3, "captures": "hole", "zero_phonon_line_eV": 2.22, "relaxation_energy_eV": 1.35, "mean_phonon_energy_meV": 77, "huang_rhys_factor": 17.5, "classical_barrier_to_nonradiative_capture_eV": 0.14, "emission_peak_if_radiative_eV": 0.87, "emission_width_at_300_K_eV": 0.8}}}, "DD-RSH-CAM": {"method": {"name": "DD-RSH-CAM supercell at one k-point, with the atoms relaxed from where r²SCAN left them after a search in PBEsol, and also from where the other hybrid did, and corrected for its size, with r²SCAN's changes of energy in a larger supercell of 175 atoms", "program": "Our DFT code, after the semilocal runs in VASP 6.6.1, with our own scripts for the search, the relaxations and the size correction", "known_error": "As it's run here, against 31 measured levels of 4d and 5d metals on a site (21 in Si or Ge), this method was 0.17 eV off on average, or 13% of the gap (32% at worst), and mostly too high, where guessing mid-gap is 25% off. Any that it didn't find in the gap (6) count as at its edge. That passed our mark. It gave no value for 2 more. The tests of the method as it's run here weren't blind: the calculation, and our rules for which values count, were refined after results on those cases had been seen, though nothing was fitted to them."}, "values": {"host_band_gap_eV": 4.49, "stable_charges": null, "transition_levels": [{"charges": "+4/+3", "above_valence_band_eV": 3.12, "below_conduction_band_eV": 1.37}, {"charges": "+3/+2", "above_valence_band_eV": 3.5, "below_conduction_band_eV": 0.99}, {"charges": "+2/+1", "above_valence_band_eV": null, "below_conduction_band_eV": null}, {"charges": "+1/0", "above_valence_band_eV": null, "below_conduction_band_eV": null}], "capture_of_a_carrier": {"charge_before": 3, "captures": "hole", "zero_phonon_line_eV": 3.12, "relaxation_energy_eV": 1.46, "mean_phonon_energy_meV": 81, "huang_rhys_factor": 18.0, "classical_barrier_to_nonradiative_capture_eV": 0.47, "emission_peak_if_radiative_eV": 1.65, "emission_width_at_300_K_eV": 0.85}}}}, "formation_energy_from_the_elements_in_mid_gap": {"about": "The guest comes from its element at 0 K, and any atom that it replaces returns to its own, so no compound limits their chemical potentials. The Fermi level is in the middle of HSE06's gap, and each method has its own lowest charge there. The elements have r²SCAN's structures and magnetic orders in each method, but for weak moments and moves worth under 0.05 eV, and any change that r²SCAN found in a larger supercell is added in each. Unless it's noted otherwise, the r²SCAN and rev-vdW-DF2 values are VASP's, shifted by our DFT code's difference from it on single points in r²SCAN. The HSE06 value comes from the same code and supercells as its levels, with no dispersion forces. The rev-vdW-DF2 value comes from single points in VASP on r²SCAN's structures and spins, at each charge within 0.5 eV of the lowest in r²SCAN. HSE06's and rev-vdW-DF2's formation energies haven't been checked against measurements. The shift of VASP's values is 0.60 eV downwards.", "r²SCAN": {"program": "VASP, shifted towards our DFT code", "charge": 4, "energy_eV": -2.95}, "HSE06": {"no_value": "It isn't settled in this method."}, "rev-vdW-DF2": {"program": "VASP, shifted towards our DFT code", "charge": 4, "energy_eV": -2.96}, "agreement": {"on_the_sign": "they agree", "spread_eV": 0.01, "spread_as_percent_of_the_mean_size": 0}}, "explaining_quantities": {"about": "These are for the first supercell, and the charges that came out stable, except those whose energy is only an estimate. Each functional relaxes from the last one's structure, and stops once it's predicted to gain under 8 meV more (16 in r²SCAN, after its first step), so distances may be a few hundredths of an Å off its own minimum, or still the last one's. One k-point can split bonds that should be equal, by as much as 6% for a soft centre in a narrow gap, and so a splitting of that size doesn't show a real distortion. A guest's move off its site may be false too. Orbitals are Kohn–Sham ones at the supercell's one k-point, which misses the band edges, and count from that functional's own valence-band top with no correction for the cell's charge, so they aren't transition levels. The nearest atoms needn't all be bonded.", "host_band_edges_on_r²SCAN's_structure_with_the_mean_potentials_aligned": {"r²SCAN": {"valence_band_top_eV": 0.0, "conduction_band_bottom_eV": 1.76}, "HSE06": {"valence_band_top_eV": -0.96, "conduction_band_bottom_eV": 2.07}}, "host_static_permittivity_in_r²SCAN_principal_values": [9.4, 9.4, 13.0], "r²SCAN": {"moments_and_shares": "within VASP's atomic spheres", "nearest_atoms_of_the_replaced_atom_Å": {"O": [1.97, 1.99, 1.99, 1.99]}, "by_charge": {"+4": {"nearest_atoms_Å": {"O": [1.81, 1.81, 1.81, 1.81]}, "guest_off_its_site_Å": 0.02, "largest_move_of_a_host_atom_Å": 0.27, "the_cell's_moment_μB": 0, "highest_filled_orbital": {"eV": -0.38, "percent_on_the_guest": 0}, "lowest_empty_orbital": {"eV": 2.37, "percent_on_the_guest": 67}}, "+3": {"nearest_atoms_Å": {"O": [1.83, 1.84, 1.89, 1.92, 2.24]}, "guest_off_its_site_Å": 0.09, "largest_move_of_a_host_atom_Å": 0.25, "the_cell's_moment_μB": 1, "moment_on_the_guest_μB": 0.79, "highest_filled_orbital": {"eV": 1.76, "percent_on_the_guest": 70}, "lowest_empty_orbital": {"eV": 2.52, "percent_on_the_guest": 4}}}}, "HSE06": {"moments_and_shares": "Hirshfeld's and Voronoi's, in our DFT code", "nearest_atoms_of_the_replaced_atom_Å": {"O": [1.98, 2.0, 2.0, 2.0]}, "by_charge": {"+4": {"is_settled": false, "nearest_atoms_Å": {"O": [1.79, 1.79, 1.79, 1.8]}, "guest_off_its_site_Å": 0.02, "largest_move_of_a_host_atom_Å": 0.29, "the_cell's_moment_μB": 0, "highest_filled_orbital": {"eV": -0.3, "percent_on_the_guest": 0}, "lowest_empty_orbital": {"eV": 3.81, "percent_on_the_guest": 2}}, "+3": {"is_settled": false, "nearest_atoms_Å": {"O": [1.82, 1.83, 1.89, 1.91, 2.22]}, "guest_off_its_site_Å": 0.11, "largest_move_of_a_host_atom_Å": 0.26, "the_cell's_moment_μB": 1, "moment_on_the_guest_μB": 0.73, "highest_filled_orbital": {"eV": 2.2, "percent_on_the_guest": 56}, "lowest_empty_orbital": {"eV": 3.85, "percent_on_the_guest": 1}}, "+2": {"is_settled": false, "nearest_atoms_Å": {"O": [1.92, 1.92, 1.93, 2.04, 2.17]}, "guest_off_its_site_Å": 0.15, "largest_move_of_a_host_atom_Å": 0.2, "the_cell's_moment_μB": 2, "moment_on_the_guest_μB": 1.52, "highest_filled_orbital": {"eV": 2.45, "percent_on_the_guest": 60}, "lowest_empty_orbital": {"eV": 3.9, "percent_on_the_guest": 1}}}}, "DD-RSH-CAM": {"moments_and_shares": "Hirshfeld's and Voronoi's, in our DFT code", "nearest_atoms_of_the_replaced_atom_Å": {"O": [1.99, 2.0, 2.0, 2.0]}, "by_charge": {"+4": {"is_settled": false, "nearest_atoms_Å": {"O": [1.77, 1.77, 1.77, 1.79]}, "guest_off_its_site_Å": 0.02, "largest_move_of_a_host_atom_Å": 0.3, "the_cell's_moment_μB": 0, "highest_filled_orbital": {"eV": -0.21, "percent_on_the_guest": 0}, "lowest_empty_orbital": {"eV": 5.28, "percent_on_the_guest": 1}}, "+3": {"is_settled": false, "nearest_atoms_Å": {"O": [1.81, 1.82, 1.88, 1.91, 2.22]}, "guest_off_its_site_Å": 0.1, "largest_move_of_a_host_atom_Å": 0.26, "the_cell's_moment_μB": 1, "moment_on_the_guest_μB": 0.75, "highest_filled_orbital": {"eV": 2.43, "percent_on_the_guest": 56}, "lowest_empty_orbital": {"eV": 5.31, "percent_on_the_guest": 1}}, "+2": {"is_settled": false, "nearest_atoms_Å": {"O": [1.92, 1.92, 1.92, 2.03, 2.17]}, "guest_off_its_site_Å": 0.14, "largest_move_of_a_host_atom_Å": 0.21, "the_cell's_moment_μB": 2, "moment_on_the_guest_μB": 1.55, "highest_filled_orbital": {"eV": 2.69, "percent_on_the_guest": 60}, "lowest_empty_orbital": {"eV": 5.37, "percent_on_the_guest": 1}}}}}, "structure": {"host": {"relaxed_in": "r²SCAN", "relaxed_by": "our DFT code", "cell": {"a": 3.311, "c": 25.765}, "sites": [["Zn", "3a", 0, 0, 0], ["In", "3a", 0, 0, 0.2157], ["Ga", "3a", 0, 0, 0.4317], ["O", "3a", 0, 0, 0.0977], ["O", "3a", 0, 0, 0.3553], ["O", "3a", 0, 0, 0.5074], ["O", "3a", 0, 0, 0.9235]], "starting_structure": "a calculated one from the Materials Project"}, "defect_in_r²SCAN": {"supercell_vectors_Å": [[-4.966, -8.601, 0.0], [4.966, -8.601, 0.0], [-1.655, -4.779, 8.588]], "the_16_nearest_atoms_from_the_guest_by_charge_Å": {"+4": [["O", -1.55, -0.87, 0.35], ["O", -0.02, 1.77, 0.35], ["O", 1.53, -0.88, 0.37], ["O", 0.0, 0.0, -1.81], ["O", 0.0, 0.0, 2.29], ["Ga", -0.02, 1.92, 2.73], ["Ga", -1.68, -0.94, 2.73], ["Ga", 1.65, -0.95, 2.78], ["Zn", 3.4, 0.06, -0.04], ["Zn", 1.65, -2.98, -0.04], ["Zn", -1.66, -3.0, 0.04], ["Zn", 1.76, 2.94, 0.04], ["Zn", -1.8, 2.96, -0.03], ["Zn", -3.47, 0.08, -0.03], ["In", -0.01, 1.98, -3.05], ["In", -1.72, -0.98, -3.05]], "+3": [["O", 1.62, -0.82, 0.28], ["O", -1.64, -0.78, 0.28], ["O", -0.04, 1.84, 0.44], ["O", -0.02, 0.04, -1.92], ["O", -0.01, 0.0, 2.24], ["Ga", -0.02, 1.98, 2.57], ["Ga", -1.69, -0.89, 2.66], ["Ga", 1.66, -0.9, 2.69], ["Zn", 1.65, -2.89, -0.09], ["Zn", -1.68, -2.89, -0.02], ["Zn", 3.4, 0.13, -0.12], ["Zn", 1.7, 2.97, -0.01], ["Zn", -3.45, 0.14, -0.12], ["Zn", -1.76, 2.99, -0.08], ["In", -0.02, 2.0, -3.06], ["In", -1.71, -0.91, -3.11]]}}}, "notes": {"on all the methods": ["Charges from +4 to +2 were calculated, in a supercell of 63 atoms whose images lie 9.9 Å apart. There, at one mean-value k-point, away from Γ, VASP relaxed 27 defect structures with PBEsol, and then, with r²SCAN, the best at each charge that the defect held. A relaxation stops, often at its first step in the second functional, once it is predicted to gain under 4 meV more in the first or 8 meV in the second (16 after its first step), and that gain is counted. One that runs out of steps may have up to 50 meV left. The size correction (after Kumagai and Oba) uses a static permittivity of 9.4 to 13.0 by axis. Of the structures in PBEsol, 16 began from random distortions, at charges of +4 and +3, and two of these came to no usable end. Where PBEsol left other forms near the best there, the lowest few were relaxed in r²SCAN too. That stage found no clearly lower state that is counted.", "Only the nearest neighbours are listed, so longer bonds may be left out.", "Every value leaves out spin–orbit coupling, which in r²SCAN narrows the host's gap by 0.02 eV (1%). It is strong in the 5d shell of W, so any level or spin that involves that shell is less sure.", "The host was relaxed with its symmetry kept. On a coarser k-mesh that both codes took, VASP's gap with the supercell's PAW files differs from our DFT code's in HSE06 by −0.051 eV (−1.7%), and in DD-RSH-CAM by −0.065 eV (−1.5%). The conduction-band bottom is set by our DFT code's gap, so depths below it from VASP's cells would change by as much against VASP's own.", "DD-RSH-CAM's share of exact exchange comes from the electronic permittivity in r²SCAN, and wasn't made self-consistent. Fitted to the screening in the random-phase approximation on r²SCAN's bands, its inverse range is 1.45 Å⁻¹.", "The search can still miss a lower structure. In 91 settled defects of a random sample, twelve further random starting structures at each charge that they held lowered the least energy at some Fermi level by over 0.1 eV in 11, in r²SCAN's first supercell. The median of those falls was 0.4 eV (17% of the gap), and the largest 1.9 eV. Counting unstable charges too, 27 of 424 states fell by over 0.1 eV. This record's values include no such further random structures.", "To scale any error here, 0.1 eV is 3.3% of this crystal's gap in HSE06. The tests and other runs of ours that the methods' notes cite mostly used earlier builds of the programs."], "on r²SCAN": ["Aligned by the mean electrostatic potential, HSE06's valence-band top lies 0.96 eV below r²SCAN's, and its conduction-band bottom 0.32 eV above r²SCAN's, whose gap is 1.76 eV with the supercell's settings. Unless it is said below, a deep level stays put while those edges move, so its depth changes by that edge's shift.", "With r²SCAN, VASP also relaxed the states that are stable or nearly so in a larger supercell, of 175 atoms whose images lie 12.8 Å apart, and corrected them likewise. That changed their energies by −0.44 eV at +4 and −0.19 eV at +3. The results include those changes, while the structures are the first cell's. Any other charge takes the change of the nearest one that was repeated. Counting from the valence-band top, the first cell alone gave (+4/+3) at 1.84 eV; (+3/+2) not settled; (+2/+1) not settled; (+1/0) not settled. A still larger cell might move (+4/+3) and the formation energy by up to as much again, either way.", "The level (+3/+2) isn't given: a further electron may well be held like the one before it, but this method can't show how deeply. It isn't known whether the defect can turn negative.", "At a charge of +4, it has 4 O at 1.81 Å, where Zn had 4 O at 1.99 Å. At a charge of +3, with one unpaired electron and 83% of the atoms' spin on one W, it has 5 O at 1.83 to 2.24 Å, where Zn had 4 O at 1.99 Å.", "These energies put the crystal 22 meV per atom above its competing phases of other formulas, which is within the functional's error, so it is taken as level with them, which narrows the chemical potentials' range or fixes them.", "At a charge of +3 the defect can capture a hole from the valence-band top, which frees 2.09 eV. The atoms then move, by 2.5 amu^½ Å in mass-weighted distance, and give 1.19 eV to phonons, so the emission peaks at 0.90 eV. That relaxation includes its change of +0.13 eV from the first supercell to the larger one in r²SCAN, since that cell changed the two charges' energies unequally. Of the first supercell's 1.06 eV, 0.38 eV is the correction for the cell's size, mostly for the ions' polarisation beyond it. The motion and its forces are only those within the cell. By the forces that set off that motion, the phonons' mean energy is 73 meV, and so the Huang–Rhys factor is 16. That makes the band 0.69 eV wide at half its height in the cold, and 0.74 eV at 300 K. The two states' parabolas cross 0.17 eV up, which is the classical barrier to capture without light. Any error in HSE06's gap passes into these energies. Stiff modes rule the phonons' mean energy, so the Huang–Rhys factor is a lower bound. This isn't the light of a transition within W's own d or f shells, which wasn't calculated. The hole is taken from its band's edge, though by this method it first traps itself in this crystal, by perhaps 0.25 eV, which would lower the zero-phonon line by as much. In our tests of an earlier version of this method in GaN, emission peaks were 0.15 to 0.9 eV too low, or 4 to 26% of its gap.", "Where W has a partly filled d or f shell, its levels are less sure, since r²SCAN misplaces such a shell.", "Whether a charge more negative than +2 is stable isn't known, since that turns on an energy that this method can't give.", "These numbers aren't settled, and are only for information. With the Fermi level at the valence-band top, the formation energy came out at −3.99 eV or less at a charge of +2, −1.07 eV or less at +1 and 1.93 eV or less at 0. A bound isn't a run's energy, but that of the next charge with a weakly bound carrier added.", "O₂ is taken as no richer than at 1000 K and 1 bar, and all else is at 0 K. With the Fermi level less than 2.25 eV above the valence-band top its energy is below zero, so it would form until it had pushed the Fermi level back.", "The size correction reaches 3.6 eV in the first supercell, so the energy at a charge of +4 and +3 is less sure. HSE06 often makes so wide a gap too narrow, by a few tenths of an eV or, in the widest, by over 2 eV, so levels may lie further from one edge or both than is given, and one just inside the true gap may be missed. The edges' error also passes into the formation energies of charged states, and of those with a shallow or localised carrier.", "The chemical potentials rest on energies at 0 K in r²SCAN, by our DFT code, of the elements, the host and any competing phases, each relaxed within its symmetry and searched for lower magnetic states in small cells. Those phases were picked from lists of known and predicted crystals by earlier calculations and learned potentials' estimates, so one may have been missed. Unmeasured cells that seem to be only the host with a little of the guest weren't counted.", "The potentials depend on a compound of which our lists have no measured structure. If it isn't really so stable, the defect would usually cost less."], "on HSE06": ["Our DFT code then relaxed the perfect cell and four of the defect's structures in HSE06, on the same lattice. The perfect cell's atoms moved by up to 0.01 Å, which gained 0.02 eV, and the defect's structures were given the same moves beforehand. The valence-band top and the gap of 3.06 eV are HSE06's by our DFT code for the crystal's own cell, whose atoms were relaxed likewise, but on a k-mesh and with its symmetry kept. That widened the gap by 0.03 eV.", "At each structure's end our DFT code searched for a lower electronic state, with the net spin free. The atoms were held in that search, so it can miss a state that is lower only once they have moved. For the states that count it found none more than 0.03 eV lower.", "At a charge of +2 the defect was also relaxed from the structure and spin that it has in DD-RSH-CAM, which gave the state that counts, whose gain on relaxing is from there.", "With r²SCAN, VASP also relaxed the states that are stable or nearly so in a larger supercell, of 175 atoms whose images lie 12.8 Å apart, and corrected them likewise. That changed their energies by −0.44 eV at +4 and −0.19 eV at +3. HSE06 wasn't run in that cell, and its energies at those charges are given the same changes. A still larger cell might move a level by up to as much again, either way. Any other charge takes the change of the nearest one that was repeated.", "As the Fermi level rises through the gap, the defect's charge seems to go from +4 to +3, then +2, then +1, then 0. (+4/+3) lies 2.22 eV above the valence-band top and 0.84 eV below the conduction-band bottom. (+3/+2) lies 2.59 eV above the valence-band top and 0.46 eV below the conduction-band bottom. (+2/+1) isn't settled: at a charge of +1, a further electron may well be held like the one before it, but this method can't show by how much. (+1/0) isn't settled: at a charge of +1, a further electron may well be held like the one before it, but this method can't show by how much. It isn't known whether the defect can turn negative.", "Counting from the valence-band top, the study from r²SCAN's energies, in HSE06's gap of 3.03 eV on r²SCAN's structure, has (+4/+3) at 2.09 eV; (+3/+2) not settled; (+2/+1) not settled; (+1/0) not settled. Not all of that study's levels are settled.", "At a charge of +4, it has 4 O at 1.79 Å, where Zn had 4 O at 1.99 Å. At a charge of +3, with one unpaired electron and 74% of the atoms' spin on one W, it has 5 O at 1.82 to 2.22 Å, where Zn had 4 O at 1.99 Å. At a charge of +2, with two unpaired electrons and 76% of the atoms' spin on one W, it has 5 O at 1.92 to 2.17 Å, where Zn had 4 O at 1.99 Å.", "The defect's own relaxation in HSE06 gained 0.06 eV at +4, 0.05 eV at +3 and 0.01 eV at +2.", "At a charge of +3 the defect can capture a hole from the valence-band top, which frees 2.22 eV. The atoms then move, by 2.7 amu^½ Å in mass-weighted distance, and give 1.35 eV to phonons, so the emission peaks at 0.87 eV. That relaxation includes its change of +0.13 eV from the first supercell to the larger one in r²SCAN, since that cell changed the two charges' energies unequally. Of the first supercell's 1.22 eV, 0.46 eV is the correction for the cell's size, mostly for the ions' polarisation beyond it. The motion and its forces are only those within the cell. By the forces that set off that motion, the phonons' mean energy is 77 meV, and so the Huang–Rhys factor is 18. That makes the band 0.76 eV wide at half its height in the cold, and 0.80 eV at 300 K. The two states' parabolas cross 0.14 eV up, which is the classical barrier to capture without light. Any error in HSE06's gap passes into these energies. Stiff modes rule the phonons' mean energy, so the Huang–Rhys factor is a lower bound. This isn't the light of a transition within W's own d or f shells, which wasn't calculated. This hybrid's light, as it's calculated here, wasn't checked against measurement.", "Where W has a partly filled d or f shell, its levels are less sure, since its starting structures and spins come from semilocal functionals, and a hybrid too can misplace such a shell.", "HSE06 often makes so wide a gap too narrow, by a few tenths of an eV or, in the widest, by over 2 eV, so levels may lie further from one edge or both than is given, and one just inside the true gap may be missed."], "on DD-RSH-CAM": ["Our DFT code then relaxed the perfect cell and four of the defect's structures in DD-RSH-CAM, on the same lattice. The perfect cell's atoms moved by up to 0.02 Å, which gained 0.06 eV, and the defect's structures were given the same moves beforehand. The valence-band top and the gap of 4.49 eV are DD-RSH-CAM's by our DFT code for the crystal's own cell, whose atoms were relaxed likewise, but on a k-mesh and with its symmetry kept. That widened the gap by 0.06 eV. DD-RSH-CAM's share of exact exchange falls from 100% at short range to 24% at long range, which is the inverse of the crystal's electronic permittivity, and is half way between at 0.3 Å.", "At each structure's end our DFT code searched for a lower electronic state, with the net spin free. The atoms were held in that search, so it can miss a state that is lower only once they have moved. At a charge of +2 the state that counts is that search's, with two unpaired electrons, and lies 0.90 eV below the state with no net spin from which the search began, which is part of its gain on relaxing.", "At a charge of +2 the defect was also relaxed from the structure and spin that it has in HSE06, which gave no clearly lower state that it holds tightly.", "With r²SCAN, VASP also relaxed the states that are stable or nearly so in a larger supercell, of 175 atoms whose images lie 12.8 Å apart, and corrected them likewise. That changed their energies by −0.44 eV at +4 and −0.19 eV at +3. DD-RSH-CAM wasn't run in that cell, and its energies at those charges are given the same changes. A still larger cell might move a level by up to as much again, either way. Any other charge takes the change of the nearest one that was repeated.", "As the Fermi level rises through the gap, the defect's charge seems to go from +4 to +3, then +2, then +1, then 0. (+4/+3) lies 3.12 eV above the valence-band top and 1.37 eV below the conduction-band bottom. (+3/+2) lies 3.50 eV above the valence-band top and 0.99 eV below the conduction-band bottom. (+2/+1) isn't settled: at a charge of +1, a further electron may well be held like the one before it, but this method can't show by how much. (+1/0) isn't settled: at a charge of +1, a further electron may well be held like the one before it, but this method can't show by how much. It isn't known whether the defect can turn negative.", "Counting from the valence-band top, the study from r²SCAN's energies, in HSE06's gap of 3.0 eV, has (+4/+3) at 2.09 eV; (+3/+2) not settled; (+2/+1) not settled; (+1/0) not settled. That puts (+4/+3) 0.93 eV below HSE06's conduction-band bottom. Not all of that study's levels are settled.", "At a charge of +4, it has 4 O at 1.78 Å, where Zn had 4 O at 2.00 Å. At a charge of +3, with one unpaired electron and 75% of the atoms' spin on one W, it has 4 O at 1.81 to 1.91 Å, where Zn had 4 O at 2.00 Å. At a charge of +2, with two unpaired electrons and 78% of the atoms' spin on one W, it has 5 O at 1.92 to 2.17 Å, where Zn had 4 O at 2.00 Å.", "The defect's own relaxation in DD-RSH-CAM gained 0.18 eV at +4, 0.11 eV at +3 and 1.54 eV at +2.", "At a charge of +3 the defect can capture a hole from the valence-band top, which frees 3.12 eV. The atoms then move, by 2.7 amu^½ Å in mass-weighted distance, and give 1.46 eV to phonons, so the emission peaks at 1.65 eV. That relaxation includes its change of +0.13 eV from the first supercell to the larger one in r²SCAN, since that cell changed the two charges' energies unequally. Of the first supercell's 1.33 eV, 0.47 eV is the correction for the cell's size, mostly for the ions' polarisation beyond it. The motion and its forces are only those within the cell. By the forces that set off that motion, the phonons' mean energy is 81 meV, and so the Huang–Rhys factor is 18. That makes the band 0.81 eV wide at half its height in the cold, and 0.85 eV at 300 K. The two states' parabolas cross 0.47 eV up, which is the classical barrier to capture without light. Any error in DD-RSH-CAM's gap passes into these energies. Stiff modes rule the phonons' mean energy, so the Huang–Rhys factor is a lower bound. This isn't the light of a transition within W's own d or f shells, which wasn't calculated. This hybrid's light, as it's calculated here, wasn't checked against measurement.", "Where W has a partly filled d or f shell, its levels are less sure, since its starting structures and spins come from semilocal functionals, and a hybrid too can misplace such a shell.", "In our tests on oxides of Zn, Cd or main-group metals, DD-RSH-CAM's gap was usually wider than the measured one, in nine of them by 0.7 eV on average. So this gap may be too wide, and levels may lie nearer one edge or both than is given."]}, "run_times": ["HSE06 single point, with a search for lower states, in our DFT code (63 atoms): 171 s on 8 vCPUs (AMD EPYC).", "HSE06 relaxation, with a search for lower states, in our DFT code (63 atoms): 124 s on 8 vCPUs (AMD EPYC).", "HSE06 band edges of the host in our DFT code (7 atoms): 11 s on 16 vCPUs (AMD EPYC).", "HSE06 relaxation of the host's own cell in our DFT code (7 atoms): 36 s on 8 vCPUs (AMD EPYC).", "HSE06 band edges of the host in our DFT code (7 atoms): 19 s on 8 vCPUs (AMD EPYC).", "HSE06 relaxation, with a search for lower states, in our DFT code, 4 runs (63 atoms): 20 to 40 s each on one H200.", "DD-RSH-CAM single point, with a search for lower states, in our DFT code (63 atoms): 296 s on 8 vCPUs (AMD EPYC).", "DD-RSH-CAM relaxation, with a search for lower states, in our DFT code (63 atoms): 214 s on 8 vCPUs (AMD EPYC).", "DD-RSH-CAM band edges of the host in our DFT code (7 atoms): 19 s on 16 vCPUs (AMD EPYC).", "DD-RSH-CAM relaxation of the host's own cell in our DFT code (7 atoms): 60 s on 8 vCPUs (AMD EPYC).", "DD-RSH-CAM band edges of the host in our DFT code (7 atoms): 63 s on 8 vCPUs (Intel Xeon).", "DD-RSH-CAM relaxation, with a search for lower states, in our DFT code, 5 runs (63 atoms): 14 to 66 s each on one H200.", "HSE06 single point, with a search for lower states, in our DFT code (63 atoms): 14 s on one H200.", "DD-RSH-CAM single point, with a search for lower states, in our DFT code (63 atoms): 20 s on one H200.", "HSE06 single point of a reference in our DFT code, 2 runs (1 to 2 atoms): 19 to 28 s each on 8 vCPUs (AMD EPYC).", "r²SCAN single point, with a search for lower states, in our DFT code, 3 runs (63 atoms): 30 to 63 s each on 8 vCPUs (AMD EPYC, Intel Xeon).", "r²SCAN single point of a reference in our DFT code, 2 runs (1 to 2 atoms): 4 to 6 s each on 8 vCPUs (AMD EPYC).", "G₀W₀ of the host in our DFT code (7 atoms): 39 s on 16 vCPUs (AMD EPYC).", "G₀W₀ of a doped supercell in our DFT code (63 atoms): 34 s on 16 vCPUs (AMD EPYC)."]}